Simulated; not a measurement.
{"formula": "Rb2WBr4Cl2", "space_group": "C2/m", "property": "magnetic ground state among collinear orders", "method": {"name": "r²SCAN+U+rVV10 (U = 3 eV on W)", "program": "dft", "known_error": "On oxides and halides with a U in our tests, it told rightly whether a magnet has a net moment or is an antiferromagnet in 158 of 184, missed measured ordered moments by 0.3 μB on average, and gave an order to 10 of 11 that really have none. Its competing phases and elements may have used any of our builds. Put on one zero, their energies agreed within 0.13 meV per atom in nine of ten, but about one magnetic run in fifty ended in another state."}, "notes": ["The moments are spins alone, and a site's is that within a sphere whose radius is about 0.4 of its atom's shortest bond. That holds only a third to three quarters of a 4d or 5d ion's spin.", "The values with spin–orbit coupling rest on a further run, with no atom moved and the spins started along c. All the others leave it out.", "The magnetic orders were compared without spin–orbit coupling, which is strong on W, and can change which is lowest."], "caution": "Some of these results are doubtful; see the notes after them.", "values": {"magnetic_order": "antiferromagnetic", "kind_of_order_is_decided_in_this_method": true, "net_moment_μB_per_formula_unit": 0.0, "site_moments_μB": {"W": [1.25, -1.25]}, "with_spin_orbit": {"sizes_of_spin_moments_μB": {"W": 1.22}}, "without_it_on_the_same_k_points": {"sizes_of_spin_moments_μB": {"W": 1.25}}, "list_of_orders": [{"order": "the ground state's order (spins opposed in none of the W–W pairs at 6.11 Å and half at 7.20 Å)", "energy_meV_per_magnetic_atom": -3.1}, {"order": "spins opposed in all of the W–W pairs at 6.11 Å and half at 7.20 Å", "energy_meV_per_magnetic_atom": -2.6}, {"order": "spins opposed in none of the W–W pairs at 6.11 Å and all at 7.20 Å", "energy_meV_per_magnetic_atom": -0.2}, {"order": "parallel spins", "energy_meV_per_magnetic_atom": 0}]}, "structure": {"cell": {"a": 12.403, "b": 7.314, "c": 6.109, "beta": 97.67}, "sites": [["Rb", "4i", 0.3458, 0, 0.2283], ["W", "2a", 0, 0, 0], ["Br", "8j", 0.0976, 0.2484, 0.2501], ["Cl", "4i", 0.1466, 0, 0.789]], "relaxed_in": "r²SCAN+U+rVV10 (U = 3 eV on W)", "starting_structure": "a calculated one from the Alexandria database"}, "ground_state": {"method": "r²SCAN+U+rVV10", "program": "dft", "energy_above_hull_meV_per_atom": 24}, "notes_on_the_results": {"notes": ["By their coarse meshes of k-points, the list's energies can be several meV off.", "Spins are parallel out to 6.11 Å, and opposed in half of the W–W pairs at 7.20 Å and in all at 7.31 Å. The spins form alternating (110) layers, 6.3 Å apart. With its spins parallel, the net moment is 2.00 μB per formula unit, which counts the spin outside the spheres too.", "This is the lowest state found from seven collinear starts. The list's distances and energies, per W, are from rougher runs with fewer k-points, on the structure relaxed from parallel spins. With the full k-points, and relaxed only where that promised a gain, this state lies 3.0 meV per W below parallel spins. Relaxing this order promised next to no gain, so its structure is the one to which the parallel start relaxed. The list leaves out further states, from +0.2 up.", "The electrons with a U may settle in several states, and this is the lowest that a search found in this cell.", "The gap in r²SCAN+U+rVV10 may be too narrow, but a U on Mo or W can also open a gap in a crystal that is really a metal."]}}